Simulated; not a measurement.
{"formula": "VO2F", "space_group": "Pnma", "property": "infrared spectrum", "method": {"name": "r²SCAN+rVV10, from the harmonic vibrations at Γ and the Born charges, with the response to a field in r²SCAN", "program": "dft", "known_error": "In our tests of r²SCAN on 200 measured infrared and Raman lines of 41 crystals, half of the frequencies were within 1.6% and nine in ten within 7%, soft ones worst, but no intensity was compared with a measurement."}, "notes": ["By symmetry, the optical modes are 8Ag + 4B1g + 8B2g + 4B3g, seen in Raman spectra alone; 7B1u + 3B2u + 7B3u, seen in infrared spectra alone; and 4Au, seen in neither.", "Only a few kinds of bond are examined in naming a mode's motion, so it may also stretch others.", "The lines are at their harmonic, transverse frequencies. Stability away from Γ wasn't calculated. Intensities are areas, averaged over directions and for a mole of the formula as it's written. A relative one has the largest as 100, and is null where symmetry forbids the line. Brackets give the direction of the field that is absorbed. Only the main shares of the kinetic energy are given.", "The remaining notes are on the crystal's structure and ground state.", "In our tests on thirteen oxides of pentavalent V, the gap in r²SCAN was from 13% narrower than the measured one to 30% wider, and more often wider."], "values": {"infrared_active_lines": 17, "strongest_line_cm-1": 488, "its_intensity_km_per_mol": 2040, "total_intensity_km_per_mol": 3757, "highest_polar_longitudinal_frequency_cm-1": 1115, "lines": [{"frequency_cm-1": 54, "symmetry": "B3u (∥ a)", "relative_intensity": 0, "raman_active": false, "kinetic_energy": "V 55%, O 37%"}, {"frequency_cm-1": 57, "symmetry": "Au", "relative_intensity": null, "raman_active": false, "kinetic_energy": "V 63%, O 34%"}, {"frequency_cm-1": 66, "symmetry": "B1u (∥ c)", "relative_intensity": 0, "raman_active": false, "kinetic_energy": "V 51%, O 29%, F 20%"}, {"frequency_cm-1": 103, "symmetry": "Ag", "relative_intensity": null, "raman_active": true, "kinetic_energy": "F 44%, V 36%, O 21%"}, {"frequency_cm-1": 128, "symmetry": "B2g", "relative_intensity": null, "raman_active": true, "kinetic_energy": "V 51%, O 28%, F 21%"}, {"frequency_cm-1": 141, "symmetry": "B3g", "relative_intensity": null, "raman_active": true, "kinetic_energy": "F 71%, V 25%"}, {"frequency_cm-1": 147, "symmetry": "B1g", "relative_intensity": null, "raman_active": true, "kinetic_energy": "V 69%, O 21%"}, {"frequency_cm-1": 149, "symmetry": "B2u (∥ b)", "relative_intensity": 8, "raman_active": false, "kinetic_energy": "F 79%, V 17%"}, {"frequency_cm-1": 158, "symmetry": "B3g", "relative_intensity": null, "raman_active": true, "kinetic_energy": "V 52%, F 28%, O 20%"}, {"frequency_cm-1": 170, "symmetry": "B1u (∥ c)", "relative_intensity": 0, "raman_active": false, "kinetic_energy": "F 59%, O 37%"}, {"frequency_cm-1": 185, "symmetry": "Au", "relative_intensity": null, "raman_active": false, "kinetic_energy": "F 93%"}, {"frequency_cm-1": 195, "symmetry": "Ag", "relative_intensity": null, "raman_active": true, "kinetic_energy": "F 59%, V 28%"}, {"frequency_cm-1": 199, "symmetry": "B1g", "relative_intensity": null, "raman_active": true, "kinetic_energy": "F 90%"}, {"frequency_cm-1": 204, "symmetry": "B2g", "relative_intensity": null, "raman_active": true, "kinetic_energy": "V 39%, O 33%, F 28%"}, {"frequency_cm-1": 208, "symmetry": "B3u (∥ a)", "relative_intensity": 0, "raman_active": false, "kinetic_energy": "F 58%, O 41%"}, {"frequency_cm-1": 219, "symmetry": "Ag", "relative_intensity": null, "raman_active": true, "kinetic_energy": "O 61%, V 32%"}, {"frequency_cm-1": 229, "symmetry": "B2g", "relative_intensity": null, "raman_active": true, "kinetic_energy": "F 57%, O 36%"}, {"frequency_cm-1": 287, "symmetry": "B2u (∥ b)", "relative_intensity": 8, "raman_active": false, "kinetic_energy": "O 80%, V 20%"}, {"frequency_cm-1": 289, "symmetry": "Au", "relative_intensity": null, "raman_active": false, "kinetic_energy": "O 78%, V 21%"}, {"frequency_cm-1": 298, "symmetry": "B3g", "relative_intensity": null, "raman_active": true, "kinetic_energy": "O 78%, V 21%"}, {"frequency_cm-1": 298, "symmetry": "B1g", "relative_intensity": null, "raman_active": true, "kinetic_energy": "O 79%, V 21%"}, {"frequency_cm-1": 307, "symmetry": "B1u (∥ c)", "relative_intensity": 0, "raman_active": false, "kinetic_energy": "O 68%, F 23%"}, {"frequency_cm-1": 319, "symmetry": "B3u (∥ a)", "relative_intensity": 0, "raman_active": false, "kinetic_energy": "O 57%, F 33%"}, {"frequency_cm-1": 325, "symmetry": "Ag", "relative_intensity": null, "raman_active": true, "kinetic_energy": "O 88%"}, {"frequency_cm-1": 328, "symmetry": "B2g", "relative_intensity": null, "raman_active": true, "kinetic_energy": "O 87%"}, {"frequency_cm-1": 378, "symmetry": "Ag", "relative_intensity": null, "raman_active": true, "kinetic_energy": "O 42%, V 39%, F 18%"}, {"frequency_cm-1": 387, "symmetry": "B2g", "relative_intensity": null, "raman_active": true, "kinetic_energy": "O 40%, V 38%, F 22%"}, {"frequency_cm-1": 396, "symmetry": "B1u (∥ c)", "relative_intensity": 2, "raman_active": false, "kinetic_energy": "O 79%"}, {"frequency_cm-1": 397, "symmetry": "B3u (∥ a)", "relative_intensity": 0, "raman_active": false, "kinetic_energy": "O 79%, V 16%"}, {"frequency_cm-1": 488, "symmetry": "B2u (∥ b)", "relative_intensity": 100, "raman_active": false, "kinetic_energy": "O 84%", "motion": "stretches V–O"}, {"frequency_cm-1": 489, "symmetry": "Au", "relative_intensity": null, "raman_active": false, "kinetic_energy": "O 84%", "motion": "stretches V–O"}, {"frequency_cm-1": 518, "symmetry": "Ag", "relative_intensity": null, "raman_active": true, "kinetic_energy": "O 99%"}, {"frequency_cm-1": 519, "symmetry": "B2g", "relative_intensity": null, "raman_active": true, "kinetic_energy": "O 99%"}, {"frequency_cm-1": 548, "symmetry": "B3u (∥ a)", "relative_intensity": 13, "raman_active": false, "kinetic_energy": "O 76%, V 23%"}, {"frequency_cm-1": 588, "symmetry": "B1u (∥ c)", "relative_intensity": 3, "raman_active": false, "kinetic_energy": "O 74%, F 15%"}, {"frequency_cm-1": 701, "symmetry": "B3g", "relative_intensity": null, "raman_active": true, "kinetic_energy": "O 98%", "motion": "stretches V–O"}, {"frequency_cm-1": 701, "symmetry": "B1g", "relative_intensity": null, "raman_active": true, "kinetic_energy": "O 97%", "motion": "stretches V–O"}, {"frequency_cm-1": 708, "symmetry": "B3u (∥ a)", "relative_intensity": 18, "raman_active": false, "kinetic_energy": "F 75%, V 23%"}, {"frequency_cm-1": 771, "symmetry": "Ag", "relative_intensity": null, "raman_active": true, "kinetic_energy": "F 67%, V 33%"}, {"frequency_cm-1": 792, "symmetry": "B2g", "relative_intensity": null, "raman_active": true, "kinetic_energy": "F 68%, V 31%"}, {"frequency_cm-1": 792, "symmetry": "B1u (∥ c)", "relative_intensity": 0, "raman_active": false, "kinetic_energy": "F 57%, V 38%"}, {"frequency_cm-1": 1030, "symmetry": "B1u (∥ c)", "relative_intensity": 29, "raman_active": false, "kinetic_energy": "O 77%, V 23%", "motion": "stretches V–O"}, {"frequency_cm-1": 1034, "symmetry": "B3u (∥ a)", "relative_intensity": 0, "raman_active": false, "kinetic_energy": "O 77%, V 23%", "motion": "stretches V–O"}, {"frequency_cm-1": 1047, "symmetry": "Ag", "relative_intensity": null, "raman_active": true, "kinetic_energy": "O 76%, V 24%", "motion": "stretches V–O"}, {"frequency_cm-1": 1052, "symmetry": "B2g", "relative_intensity": null, "raman_active": true, "kinetic_energy": "O 76%, V 24%", "motion": "stretches V–O"}]}, "structure": {"cell": {"a": 12.562, "b": 3.554, "c": 4.208}, "sites": [["V", "4c", 0.0924, 0.25, 0.1109], ["O", "4c", 0.0927, 0.25, 0.484], ["O", "4c", 0.4373, 0.25, 0.5027], ["F", "4c", 0.2253, 0.25, 0.0048]], "relaxed_in": "r²SCAN+rVV10", "starting_structure": "a calculated one from the Materials Project"}, "ground_state": {"method": "r²SCAN+rVV10", "program": "dft", "energy_above_hull_meV_per_atom": 8, "magnetic_order": "none"}, "notes_on_the_results": {"notes": ["The Born charges, as means over directions and each element's atoms, are 4.68 for V, −1.80 for O and −1.08 for F. A line's dipole needn't follow from the mean Born charges, since their principal values run from 3.82 to 6.33 for V, from −5.07 to −0.42 for O and from −2.15 to −0.40 for F.", "The remaining notes are on the crystal's structure and ground state.", "Another structure of this formula, one from the Materials Project in space group Cc, lies 8 meV per atom below the crystal."]}, "run_times": {"this_property": ["r²SCAN+rVV10 finite-difference Γ-point phonons with their ground state (16 atoms, 100 k-points): 2.5 min on 16 vCPUs (Intel Xeon).", "r²SCAN DFPT permittivity and Born charges with their ground state (16 atoms, 100 k-points, further k-points of its own for the field's response): 22 s on 16 vCPUs (Intel Xeon).", "Together these used 46 vCPU-minutes."]}}